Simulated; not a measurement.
{"formula": "SrRuO3", "space_group": "P2_1/m", "property": "lattice thermal conductivity", "of": {"temperature_K": 300}, "method": {"name": "the phonons' Boltzmann equation with three-phonon, four-phonon and isotope scattering but none by spins, and wave-like tunnelling between branches, on forces from r²SCAN", "program": "The DFT code, phono3py 4.13 and FourPhonon 1.3, with our own scripts for the force constants", "known_error": "In our test of r²SCAN near 300 K on 44 crystals that are bonded in three dimensions, it lay typically 13% above single crystals' measured values and 50% above polycrystals', and one in ten was off by a factor of 2. None of those was a metal or a magnet, or held hydrogen."}, "notes": ["The crystal is taken as perfectly ordered, and any mixing of its elements on one kind of site, as in a solid solution, would usually lower the conductivity, and greatly if their masses differ widely.", "The conductivity is a mean over directions, for the perfect lattice as it is at 0 K, whether or not that survives to this temperature.", "The force constants were fitted to the forces in 70 randomly displaced supercells, with Born charges found by perturbation theory with PBEsol+U, on the crystal as relaxed in that, with a U of 3.5 eV on Ru.", "The forces are those of the antiferromagnetic state that was calculated, at 0 K. Heat that the spins carry is left out, and so is their scattering of phonons. That scattering would lower the lattice's part, above all where the spins are disordered. In our test at 300 K, MnF₂, MnO and MnTe, and NiO and Fe₂O₃ with a U, came out at 0.7 to 1.4 times their measured conductivities, but Cr₂O₃ at 3.4 times.", "The strongest bonds set the cubic forces' share, which says little of a loosely held atom.", "The carriers' medians are weighted by the heat that each mode carries, and that of the free path needn't be the product of the other two. These medians follow whichever modes still carry the heat, so more scattering can raise them.", "The carriers' speed along a direction is only its part that way, and the figures that name no direction are of the mean.", "Branches are counted from the lowest at each wavevector.", "The phonons' mesh has 945 wavevectors, and a listed mode's share of the heat is that of all its equivalent wavevectors together. The modes nearest Γ also stand for the longer waves that the mesh misses, so their shares, and those of the lowest frequencies, depend on the mesh.", "Tunnelling between branches is in the conductivity, and is left out of the shares of the heat and of the medians.", "An element's sites are numbered in the order in which the structure lists them.", "The heat capacity and the diffusivity too are the vibrations' alone.", "Wavevectors q are in the reciprocal axes of the conventional cell.", "The remaining notes are on the crystal's structure and ground state.", "r²SCAN can choose the wrong magnetic order, or give one to a crystal that really has none."], "caution": "The crystal's structure or ground state is in some doubt; see the notes after the results.", "structure": {"cell": {"a": 6.19, "b": 3.241, "c": 6.656, "beta": 101.65}, "sites": [["Sr", "2e", 0.1771, 0.25, 0.2772], ["Ru", "2e", 0.6689, 0.25, 0.1635], ["O", "2e", 0.1388, 0.25, 0.8735], ["O", "2e", 0.5487, 0.25, 0.8483], ["O", "2e", 0.7573, 0.25, 0.4417]], "relaxed_in": "r²SCAN", "starting_structure": "a calculated one from the Alexandria database"}, "values": {"conductivity_W_per_m_K": 8.7, "conductivity_by_axis_W_per_m_K": {"a": 4.6, "b": 15, "c": 5.8}, "principal_conductivities_W_per_m_K": [4.3, 6.5, 15], "isotopically_pure_conductivity_W_per_m_K": 8.8, "conductivity_in_100_nm_grains_W_per_m_K": 5.9, "conductivity_by_axis_within_one_100_nm_grain_W_per_m_K": {"a": 2.9, "b": 11, "c": 3.6}, "frequency_below_which_heat_is_carried_in_100_nm_grains_cm-1": {"50%": 103, "90%": 253}, "percent_of_heat_by_the_lowest_three_branches_in_100_nm_grains": 52, "lattice_thermal_diffusivity_mm2_per_s": 3.5, "isochoric_heat_capacity_MJ_per_m3_K": 2.5, "heat_carriers": {"median_free_path_nm": 30, "median_speed_km_per_s": 3.1, "median_lifetime_ps": 9.0, "percent_of_heat_capacity_that_carries_half_the_heat": 1.4}, "heat_carriers_along_the_best_direction": {"median_speed_km_per_s": 2.6, "median_lifetime_ps": 6.2, "percent_of_heat_capacity_that_carries_half_the_heat": 2.1}, "heat_carriers_along_the_worst_direction": {"median_speed_km_per_s": 2.0, "median_lifetime_ps": 14, "percent_of_heat_capacity_that_carries_half_the_heat": 0.43}, "frequency_below_which_heat_is_carried_cm-1": {"50%": 76, "90%": 211}, "percent_of_heat_by_frequency_cm-1": {"0 to 50": 26, "50 to 100": 37, "100 to 150": 14, "150 to 200": 12, "200 to 250": 4, "250 to 300": 2, "300 to 350": 0, "350 to 400": 0, "over 400": 5}, "percent_of_heat_by_branch": {"1": 19, "2": 25, "3": 21, "4": 3, "5": 3, "6": 3, "7 to 30": 26}, "modes_that_carry_the_most_heat": [{"branch": 3, "at": "q = (0, 1/15, 0)", "equivalent_wavevectors": 2, "frequency_cm-1": 50, "speed_km_per_s": 7.2, "lifetime_ps": 50, "percent_of_heat": 4.0}, {"branch": 3, "at": "q = (0, 1/15, 1/7)", "equivalent_wavevectors": 4, "frequency_cm-1": 65, "speed_km_per_s": 6.4, "lifetime_ps": 20, "percent_of_heat": 2.2}, {"branch": 3, "at": "q = (1/9, 0, 0)", "equivalent_wavevectors": 2, "frequency_cm-1": 33, "speed_km_per_s": 5.3, "lifetime_ps": 54, "percent_of_heat": 1.9}, {"branch": 2, "at": "q = (1/9, 1/15, 0)", "equivalent_wavevectors": 4, "frequency_cm-1": 32, "speed_km_per_s": 3.5, "lifetime_ps": 63, "percent_of_heat": 1.9}, {"branch": 3, "at": "q = (1/9, 1/15, 0)", "equivalent_wavevectors": 4, "frequency_cm-1": 59, "speed_km_per_s": 6.5, "lifetime_ps": 17, "percent_of_heat": 1.8}, {"branch": 2, "at": "q = (0, 0, 1/7)", "equivalent_wavevectors": 2, "frequency_cm-1": 25, "speed_km_per_s": 3.4, "lifetime_ps": 92, "percent_of_heat": 1.7}, {"branch": 1, "at": "q = (1/9, 1/15, 0)", "equivalent_wavevectors": 4, "frequency_cm-1": 28, "speed_km_per_s": 3.2, "lifetime_ps": 56, "percent_of_heat": 1.5}, {"branch": 3, "at": "q = (1/9, 1/15, −1/7)", "equivalent_wavevectors": 4, "frequency_cm-1": 65, "speed_km_per_s": 6.0, "lifetime_ps": 15, "percent_of_heat": 1.4}], "heat_capacity_weighted_anharmonic_linewidth_percent_of_frequency": 1.3, "cubic_forces_at_classical_thermal_displacements_percent_of_harmonic": 16, "four_phonon_percent_of_heat_carrying_phonons_scattering": 14, "tunnelling_percent_of_conductivity": 2}, "measured": ["Measured on SrRuO3 (perovskite, Pnma): thermal conductivity 5.97 W/(m K)."], "ground_state": {"method": "r²SCAN", "program": "dft", "energy_above_hull_meV_per_atom": 67, "magnetic_order": "antiferromagnetic"}, "notes_on_the_results": {"notes": ["The direction of the lowest principal value lies 23° from a.", "The conductivity would be 22% higher without four-phonon scattering, and 3% lower in the relaxation-time approximation.", "Our own correction for the longest sound waves, which phono3py's mesh samples poorly, gives 12% of the conductivity.", "The grains' walls are taken to scatter every phonon. The conductivity in grains includes 0.18 W/(m K) of tunnelling, which was calculated again with the walls' scattering added to the modes' widths. The values by axis within one grain include tunnelling.", "By the fitted force constants, the lowest optical mode at Γ is 106 cm⁻¹, with 43% of its kinetic energy on Ru, 30% on Sr and 27% on O (17% on O3); and the lowest mode of the waves that double the cell, at q = (0, 0, 1/2), is 45 cm⁻¹, moving the atoms mostly along a, with 45% of its kinetic energy on Sr, 40% on Ru and 15% on O. A mode can be low because its atoms are heavy, so these shares needn't show which atom is held most loosely.", "A separate calculation of its harmonic spectrum, by frozen waves, found no imaginary mode at its own wavevectors.", "The remaining notes are on the crystal's structure and ground state.", "The crystal lies 67 meV per atom above another structure of this formula, one from the Materials Project in space group Pnma.", "Without a U, the gap in r²SCAN of a compound with moments on an open d shell can be several times too narrow.", "The ground state leaves out spin–orbit coupling, which is strong on Ru, and can change or remove the moments, and with them the order and any gap."]}, "run_times": {"this_property": ["Drawing of randomly displaced supercells: 2 s on 4 vCPUs (AMD EPYC).", "r²SCAN single point, 74 runs (spin-polarised): from 18 s (60 atoms, 10 k-points) to 1.9 min (100 atoms, 10 k-points) on 16 vCPUs, summing to 67 min.", "PBEsol+U single point, 4 runs (20 atoms, spin-polarised): from 11 s (18 k-points, light settings) to 25 s (40 k-points) on 4 vCPUs (AMD EPYC), summing to 67 s.", "PBEsol+U single point (20 atoms, 144 k-points, spin-polarised): 14 s on 16 vCPUs (AMD EPYC).", "PBEsol+U search for the lowest filling of the orbitals, 2 runs (20 atoms, 15 k-points, spin-polarised, light settings): 8 to 15 s each on 4 vCPUs (AMD EPYC).", "PBEsol+U relaxation (20 atoms, 40 k-points, spin-polarised, 7 steps): 17 s on 16 vCPUs (AMD EPYC).", "PBEsol+U single point with band energies, 3 runs (20 atoms, 144 k-points, spin-polarised): from 11 s (bands at 24 k-points) to 23 s (bands at 84 k-points) on 16 vCPUs (AMD EPYC), summing to 52 s.", "PBEsol+U DFPT permittivity and Born charges with their ground state (20 atoms, 60 k-points, 120-point k-mesh for the field's response in a reduced basis, spin-polarised): 3.9 min on 16 vCPUs (AMD EPYC).", "phono3py and FourPhonon, phonon Boltzmann transport with three-phonon scattering and randomly sampled four-phonon processes, after a fit of force constants to given forces (10 atoms, 945 three-phonon q-points): 6.2 min on 16 vCPUs (AMD EPYC).", "Together these used 21 vCPU-hours."]}}